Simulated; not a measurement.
{"formula": "YPd7Cu5", "space_group": "Imm2", "property": "Bader charges", "method": {"name": "r²SCAN, with Bader's analysis of the density", "program": "our DFT code", "known_error": "In our tests on over 100 crystals, our DFT code's and VASP's mean charges of an element differed by 0.01 e in the median, and by about 0.3 e at most, in perchlorates, where our DFT code's match a calculation with all the electrons."}, "notes": ["Sites are numbered by element in the order of the structure's list, and are given only where an element's atoms differ by 0.05 e or more.", "A Bader charge is not an oxidation state: in a salt it's usually smaller, and in an alloy it also counts how the atoms share the space.", "Our own script averages the atoms' charges, and gives any maximum of the density on a bond between two like atoms of a non-metal or metalloid to those atoms.", "Electrons between the atoms, as in an electride, count as an atom's unless the density has a maximum there."], "values": {"mean_charges_e": {"Y": 1.86, "Pd": -0.34, "Cu": 0.1}, "charges_of_unlike_sites_e": {"Pd1": -0.25, "Pd2": -0.32, "Pd3": -0.37, "Pd4": -0.43, "Pd5": -0.28, "Cu1": 0.06, "Cu2": 0.11}, "mean_basin_volumes_Å3": {"Y": 14.4, "Pd": 16.8, "Cu": 11.5}}, "structure": {"cell": {"a": 4.96, "b": 8.661, "c": 8.813}, "sites": [["Y", "2a", 0, 0, 0], ["Pd", "2a", 0, 0, 0.3452], ["Pd", "2a", 0, 0, 0.6517], ["Pd", "2b", 0, 0.5, 0.7223], ["Pd", "4d", 0, 0.2967, 0.4915], ["Pd", "4d", 0, 0.3436, 0.9981], ["Cu", "2b", 0, 0.5, 0.2639], ["Cu", "8e", 0.2494, 0.2535, 0.2453]], "relaxed_in": "r²SCAN", "starting_structure": "a calculated one from the Alexandria database"}, "ground_state": {"method": "r²SCAN", "program": "our DFT code", "energy_above_hull_meV_per_atom": 14, "magnetic_order": "none"}, "run_times": {"this_property": ["Our DFT code, r²SCAN single point with Bader charges (13 atoms, 500 k-points): 32 s on 16 vCPUs (AMD EPYC)."]}}